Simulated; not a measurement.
{"formula": "AgV2S4", "space_group": "P3m1", "property": "magnetic ground state among collinear orders", "method": {"name": "r²SCAN+rVV10", "program": "dft", "known_error": "On metals of V to Ni other than oxides and halides in our tests, it told rightly whether a magnet has a net moment or is an antiferromagnet in 82 of 96, made strong magnets' net moments 14% too large on average, and gave moments to 13 of 22 that have no magnetic order. Its competing phases and elements may have used any of our builds. Put on one zero, their energies agreed within 0.13 meV per atom in nine of ten, but about one magnetic run in fifty ended in another state."}, "notes": ["The moments are spins alone, and a site's is that within a sphere whose radius is about 0.4 of its atom's shortest bond.", "A label such as V1 counts that element's sites, in the structure's order.", "Plain r²SCAN's moments in the antiferromagnetic metals that we tested were about right where the measured ones are large, but 1 to 2 μB too high where those are about 2 μB or less. Plain r²SCAN also gives moments, small or large, to many metals that have no magnetic order.", "Without a U, r²SCAN+rVV10 can turn an insulating sulfide or selenide with moments into a metal, as r²SCAN did GaV₄S₈ in our tests, though most such metals had no gap in HSE06 either."], "caution": "Some of these results are doubtful; see the notes after them.", "values": {"magnetic_order": "antiferromagnetic", "kind_of_order_is_decided_in_this_method": true, "net_moment_μB_per_formula_unit": 0.0, "site_moments_μB": {"V1": [0.76, -0.76], "V2": [0.7, -0.7]}, "list_of_orders": [{"order": "the ground state's order (spins opposed in 2/3 of the V1–V1 pairs at 3.20 Å, 2/3 of the V2–V2 pairs at 3.20 Å, 1/3 of the V1–V2 pairs at 6.15 Å and 1/3 at 7.56 Å)", "energy_meV_per_magnetic_atom": -15.8}, {"order": "spins opposed in 2/3 of the V1–V1 pairs at 3.20 Å, 2/3 of the V2–V2 pairs at 3.20 Å, 1/3 of the V1–V2 pairs at 6.15 Å and 2/3 at 7.56 Å", "energy_meV_per_magnetic_atom": -15.6}, {"order": "spins opposed in 2/3 of the V1–V1 pairs at 3.20 Å, 2/3 of the V2–V2 pairs at 3.20 Å, 2/3 of the V1–V2 pairs at 6.15 Å and 1/3 at 7.56 Å", "energy_meV_per_magnetic_atom": -11.3}, {"order": "parallel spins (0.3 μB on V)", "energy_meV_per_magnetic_atom": 0}]}, "structure": {"cell": {"a": 3.227, "c": 13.176}, "sites": [["Ag", "1a", 0, 0, 0], ["V", "1a", 0, 0, 0.2622], ["V", "1b", "1/3", "2/3", 0.7069], ["S", "1a", 0, 0, 0.5989], ["S", "1a", 0, 0, 0.8168], ["S", "1b", "1/3", "2/3", 0.15], ["S", "1b", "1/3", "2/3", 0.3702]], "relaxed_in": "r²SCAN+rVV10", "starting_structure": "a calculated one, made by putting other elements into a structure from the Materials Project or the Crystallography Open Database and relaxing it with the learned potential PET-OMat"}, "ground_state": {"method": "r²SCAN+rVV10", "program": "dft", "energy_above_hull_meV_per_atom": 36}, "notes_on_the_results": {"notes": ["By their coarse meshes of k-points, the list's energies can be several meV off.", "Spins are opposed in 2/3 of the V1–V1 pairs at 3.23 Å and in 2/3 of the V2–V2 pairs at 3.23 Å. The spins form (012) layers 1.1 to 1.4 Å apart, two up and two down.", "This is the lowest state found from 12 collinear starts. The list's distances and energies, per V, are from rougher runs with fewer k-points, on the structure relaxed from parallel spins. With the two compared states relaxed and with the full k-points, this state lies 23 meV per V below parallel spins. The list leaves out further states, from −11.0 up.", "In its magnetic order, a distortion strains the crystal by up to 0.6% and shifts atoms by up to 0.05 Å, which is averaged out in the structure that is given. Before that averaging, V2 has 6 S (2 at 2.33, 3 at 2.36 and 1 at 2.37 Å)."]}}